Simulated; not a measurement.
{"title": "Selective deposition: binding and first reactions of RuO₄ [ruthenium tetroxide] on hydroxylated hexagonal La₂O₃(0001), with 10.0 OH per nm²", "notation": "A star marks what is bound to the surface.", "series": [{"series": "Selective deposition: RuO₄ [ruthenium tetroxide] on each surface", "what_changes": "the surface"}, {"series": "Selective deposition: each precursor on hydroxylated hexagonal La₂O₃(0001), with 10.0 OH per nm²", "what_changes": "the precursor"}], "method": {"slab": "The slab was cut from the bulk crystal, with 2 layers of five planes, of which the lowest is held. Water was split on it, at places that were sought with the learned potential PET-MAD and ranked in r²SCAN+rVV10. Its top layer is an oxyhydroxide, with one OH in twelve buried. Its back is bare and relaxed. For this record DFT relaxed all but the 45 held atoms of the slab's 108 (La₃₆H₁₂O₆₀), in a periodic cell of 11.79 by 11.79 Å at 120° (1.20 nm²) that is 30 Å high.", "dft": "Plane-wave PAW DFT, with a cutoff of 540 eV (around which the plane waves fade out), the Γ point alone, Gaussian smearing of 0.01 eV and a dipole correction. Each gas is one molecule in a box, at the same cutoff. Structures were converged on r²SCAN+rVV10's own forces, to 0.03 eV/Å unless a doubt says otherwise, by our optimiser, in which a learned potential only chooses the next point. Each energy is then a single point with a search for lower electronic states, magnetic ones included. The values in HSE06-D3(BJ), optB88-vdW and rev-vdW-DF2 are such single points on r²SCAN+rVV10's structures, and not those methods' own minima or saddles. ωB97M-V was run only where r²SCAN+rVV10 gives the slab a gap of over 1.2 eV in all the states concerned.", "search_for_poses": "Poses of the whole molecule were proposed by the learned potential PET-MAD-S 1.6.0 and another learned potential, from 208 starts and by brief heating. DFT relaxed 7 of the lowest. The bound state is the lowest that stayed whole, of those and of the reactions' own starts, and a lower one may exist.", "search_for_reactions": "The sorts of reaction were chosen by rule, from the molecule's groups and the face's sites. Each was searched with the potential PET-MAD (PET-MAD-S 1.6, learned from r²SCAN without spin), with D3(BJ) added, from many docked starts at a few sites of each kind and from the lowest poses, by climbing from half-made bonds and by driving them. A second search with a learned potential proposed further paths. DFT followed the likeliest paths of the likeliest sorts, going by their tops and by how firmly their products are held. A product is its own path's, and a lower one may lie at another site. A saddle has a negative curvature in DFT, and was followed down on both sides. No barrier was searched for between the gas, the bound state and a path's own start, unless its outcome or doubts say so. A lower path, or another reaction altogether, may exist.", "warnings": "The optimiser's points go through the program's interface for dynamics, which can warn of a trajectory's energy whenever the search jumps to an unrelated structure. A real change of electronic state at a given structure shows against its single point, and is then listed as a doubt.", "states": "All of these are r²SCAN+rVV10's, unless a key names another method. An atom's number is its place in the cell, and a bonded neighbour is any atom within about 1.3 times the sum of the covalent radii, which at a saddle can be a mere contact. Energies count from the surface before the step, with any arriving gas far away. An imaginary wavenumber is from DFT's curvature along a direction that the optimiser's model gave, so its size is a lower limit. Atoms' moments are Hirshfeld's. A slab's gap and edges are those of the whole thin slab at its k-points, surface states and underside included, so they aren't the material's own. Where a molecule has no bound empty level, its LUMO is a state of its box. The dipole is the whole cell's, and is positive where its positive end is on top. Lists of vibrations hold the other atoms still, and so can give a smaller imaginary one. Positions are those of the molecule and the atoms that hold it, with the vacuum along +z."}, "known_errors": ["This method's transition states missed our check against measurements: r²SCAN+rVV10 put 18 of 19, mostly of small molecules on silicon and metals, lower against the gas than experiments do, and was off by 0.38 eV on average (76% of their mean size, or 3.7 decades in a rate at 250 °C), and rev-vdW-DF2 by 0.30 eV (59%). A second check judged r²SCAN+rVV10's mean errors by pass marks that we fixed beforehand. Its measurements are mostly of small molecules, and its desorptions mostly of weakly bound ones, near 200 K. The 55 free-energy barriers to desorption from metals were 22% off, mostly too high, which passes, but is no better than guessing one value for all (rev-vdW-DF2 was 30% off, mostly too low, and misses). Without Au and Ag r²SCAN+rVV10's error is 32%, which would miss. The 31 on bare oxides and graphite were 18% off, which passes (rev-vdW-DF2 was 29% off, and misses). The 20 prefactors of desorption were 1.5 decades off, mostly too high, which only just passes, but is no better than guessing one value for all. The 16 free-energy barriers to a first reaction on metals were 26% off, mostly too low, which misses (rev-vdW-DF2 was 26% off, mostly too low, and misses). The 14 free-energy barriers to a layer's decomposition on metals were 51% off, mostly too high, which misses, and is no better than guessing one value for all (rev-vdW-DF2 was 50% off, and misses). The worst was four times too high, in a perfect layer that left its fragments no free site, and 3 more layers gave no value. The 10 chances that a precursor reacts at a collision were 4.2 decades off, too high in 8, which misses, and is no better than guessing one value for all (rev-vdW-DF2 was 4.0 decades off, too high in 8, and misses). About half of those references are our estimates from the dose that saturates a face, whereas the calculation is for its best site. The 12 chances that H₂ or CH₄ reacts at a collision with a metal were 1.6 decades off, too high in 12, which passes (rev-vdW-DF2 was 1.0 decades off, too high in 10, and passes). The 43 full layers' densities were 27% off, which misses. On metals the outcome was right for 42 of 43 molecules that react on heating, and 18 of 27 that leave whole, which misses. Another 5 of its slowest cases hadn't ended. No rate was checked for a precursor of Mo, Ru or Hf, on a native oxide, or for any precursor on a layer.", "In r²SCAN+rVV10, 39 bound states moved by 0.02 eV on average (1% of the binding), and by 0.2 eV at most. The tops of 34 fastest reactions moved by 0.11 eV (11% of the barrier): four were lower by 0.1 to 0.5 eV, and three were higher, the worst by 0.8 and 1.2 eV. Once a slower reaction's top fell by 0.5 eV, which made it the fastest. Both searches share their potentials and their rules for sites, so they can miss the same path.", "Outside the rates, energies are electronic ones, extrapolated to no smearing, with no zero-point, thermal or entropy terms and no spin–orbit coupling. They hold for this slab and coverage, and the slab's size wasn't varied for this case.", "The face is one ideal slab, without steps, defects or impurities other than any that its description names, and it carries one such molecule in each cell.", "These are calculated steps on ideal slabs, and no forecast of whether or where a film grows, even where the methods agree. A rule that we built on such steps called 22 of 50 published cases of selective deposition rightly (44%), where always saying “no selectivity” gets 25.", "The La₂O₃ slab isn't in its lowest form. The values here count from the slab as it was prepared, unless they say otherwise. We didn't test whether a state has taken a lower form."], "doubts": ["The ending has many forms. This is the lowest that a search found in this cell, and an adsorbate may bring about a lower one.", "Some of these results are doubtful; see the notes after them."], "binding": {"value": {"quantity": "adsorption energy, which is negative where it binds. With its sign turned it's the barrier to desorption, if none lies in the way of adsorption", "eV": {"r²SCAN+rVV10": -1.32, "HSE06-D3(BJ)": -1.6, "optB88-vdW": -1.03, "rev-vdW-DF2": -0.8}, "agreement": "The slab's 4 methods with dispersion agree on the sign, and span 0.80 eV, or 61% of r²SCAN+rVV10's value."}, "held_by": "2 bonds between its O and the face's La and 1 hydrogen bond between its O and the face's H", "shortest_distances_Å": {"its O to the face's La": 2.72, "its O to the face's H": 2.13}, "its_most_stretched_bond": "Ru–O, by 4%", "states": {"the surface alone": {"bonded_neighbours_Å": {"La75": "O82 2.32, O70 2.40, O89 2.41, O69 2.43, O87 2.63, O65 2.80, O91 2.83", "La81": "O82 2.32, O72 2.39, O67 2.42, O86 2.45, O90 2.63, O102 2.70"}, "bader_charges_e": {"La75": 2.14, "La81": 2.14}, "gap_eV": {"r²SCAN+rVV10": 3.76, "HSE06-D3(BJ)": 4.39}, "band_edges_from_the_vacuum_eV": {"r²SCAN+rVV10": {"highest_filled": -4.61, "lowest_empty": -0.85}, "HSE06-D3(BJ)": {"highest_filled": -5.22, "lowest_empty": -0.83}}, "dipole_e_Å": 0.69}, "the free molecule": {"bonded_neighbours_Å": {"Ru109": "O113 1.68, O110 1.68, O112 1.68, O111 1.68", "O110": "Ru109 1.68", "O111": "Ru109 1.68"}, "bader_charges_e": {"Ru109": 2.42, "O110": -0.61, "O111": -0.61}, "homo_lumo_gap_eV": {"r²SCAN+rVV10": 3.5, "HSE06-D3(BJ)": 4.49}}, "the bound molecule": {"bonded_neighbours_Å": {"La75": "O82 2.33, O89 2.42, O69 2.43, O70 2.45, O87 2.57, O91 2.72, O111 2.72", "La81": "8 O at 2.35 to 3.01", "Ru109": "O112 1.69, O113 1.73, O110 1.74, O111 1.75", "O110": "Ru109 1.74, La81 2.72", "O111": "Ru109 1.75, La75 2.72"}, "bader_charges_e": {"La75": 2.15, "La81": 2.17, "Ru109": 2.25, "O110": -0.83, "O111": -0.86, "sum over the atoms from the gas": -0.93}, "moments_muB": {"cell": 0.0, "O65": -0.63, "Ru109": 0.51, "O82": -0.27, "O110": 0.15}, "gap_eV": {"r²SCAN+rVV10": 0.44, "HSE06-D3(BJ)": 1.72}, "dipole_e_Å": 0.0}}, "vibrations": {"method": "r²SCAN+rVV10, harmonic, with imaginary wavenumbers written as negative", "moving_atoms": "H2O4Ru", "zero_point_energy_less_the_reactants_eV": -0.01, "wavenumbers_per_cm": [3633, 2980, 1112, 945, 886, 881, 857, 838, 650, 586, 336, 315, 294, 251, 233, 118, 104, 97, 82, 49, 38]}, "positions_Å": "O69 15.48 0.23 14.36; O70 14.19 3.17 14.33; La75 13.91 1.29 15.87; La81 9.60 1.31 15.96; O82 11.75 1.96 15.30; O87 16.05 2.40 16.75; O89 13.54 -1.02 16.48; O91 13.57 3.60 17.26; Ru109 12.03 0.36 19.25; O110 10.66 1.09 18.46; O111 13.52 0.95 18.54; O112 12.01 0.82 20.88; O113 11.96 -1.33 18.90"}, "notes_on_the_binding": ["rev-vdW-DF2's values are less sure, since the program warned of the bound molecule (changed order)."], "reactions": [{"sort": "addition of the face's O–H to its oxo ligand", "equation": "O–H* + RuO₄ → O–RuO₃(OH)* (path 1 of 2)", "reacting_bonds": {"where_the_path's_search_began": "at an OH bonded to three La, with that group's own hydrogen", "bonds_to_form": ["H107–O111", "Ru109–O86"], "bonds_to_break": ["O86–H107"]}, "outcome": "One saddle was found on the path. The product has a lower form, which a learned potential found and DFT relaxed, and the way to it wasn't calculated. The reaction energy is that form's.", "doubts": ["Some of these results are doubtful; see the notes after them."], "values": [{"quantity": "barrier, from the bound molecule to the highest saddle", "eV": {"HSE06-D3(BJ)": 2.28, "optB88-vdW": 1.43, "rev-vdW-DF2": 1.32}}, {"quantity": "energy of the highest saddle, from the reactants apart", "eV": {"HSE06-D3(BJ)": 0.68, "optB88-vdW": 0.4, "rev-vdW-DF2": 0.52}}, {"quantity": "reaction energy with all the products on the surface, from the reactants apart", "eV": {"r²SCAN+rVV10": -0.95, "HSE06-D3(BJ)": -0.61, "optB88-vdW": -0.87, "rev-vdW-DF2": -0.69}, "agreement": "The slab's 4 methods with dispersion agree on the sign, and span 0.34 eV, or 36% of r²SCAN+rVV10's value."}], "states": [{"state": "the path's start", "is": "a minimum", "energy_eV": -0.73, "lengths_Å": {"H107–O111": 2.21, "Ru109–O86": 2.28, "O86–H107": 0.97}, "bonded_neighbours_Å": {"O86": "H107 0.97, Ru109 2.28, La81 2.49, La77 2.71", "H107": "O86 0.97, La77 2.53", "O111": "Ru109 1.72, La75 3.03"}, "bader_charges_e": {"O86": -1.26, "H107": 0.56, "Ru109": 2.43, "O111": -0.74, "sum over the atoms from the gas": -0.32}, "gap_eV": {"r²SCAN+rVV10": 0.07, "HSE06-D3(BJ)": 0.42}, "dipole_e_Å": 0.2, "other_bonds_since_the_reactants": "La75–O111, La77–H107 and La81–O110 formed, and La74–O86 parted"}, {"state": "the saddle", "is": "a saddle", "lengths_Å": {"H107–O111": 1.22, "Ru109–O86": 2.02, "O86–H107": 1.19}, "angles_deg": {"O86–H107–O111": 137, "H107–O86–Ru109": 74}, "imaginary_wavenumber_per_cm": 1286, "bonded_neighbours_Å": {"O86": "H107 1.19, Ru109 2.02, La81 2.54, La77 2.64", "H107": "O86 1.19, O111 1.22", "O111": "H107 1.22, Ru109 1.90, La75 2.92"}, "bader_charges_e": {"O86": -1.13, "H107": 0.58, "Ru109": 2.36, "O111": -0.96, "sum over the atoms from the gas": -0.57}, "moments_muB": {"cell": 0.0}, "gap_eV": {"r²SCAN+rVV10": 0.15, "HSE06-D3(BJ)": 0.45}, "dipole_e_Å": 0.11, "other_bonds_since_the_reactants": "La75–O111 formed, and La74–O86 parted"}, {"state": "the path's end", "is": "a minimum", "energy_eV": -0.72, "lengths_Å": {"H107–O111": 0.97, "Ru109–O86": 1.85, "O86–H107": 2.59}, "bonded_neighbours_Å": {"O86": "Ru109 1.85, La81 2.55, La77 2.61, La75 2.87", "H107": "O111 0.97", "Ru109": "O110 1.70, O112 1.70, O113 1.73, O86 1.85, O111 2.13, O89 2.22", "O111": "H107 0.97, Ru109 2.13, La75 2.61"}, "bader_charges_e": {"O86": -1.01, "H107": 0.54, "Ru109": 2.46, "O111": -1.14, "sum over the atoms from the gas": -0.63}, "gap_eV": {"r²SCAN+rVV10": 0.43, "HSE06-D3(BJ)": 1.13}, "dipole_e_Å": -0.05, "other_bonds_since_the_reactants": "La75–O86, La75–O111, La77–O113 and O89–Ru109 formed, and La74–O86, La75–O91 and Ru109–O111 parted"}, {"state": "the settled product", "bonded_neighbours_Å": {"O86": "Ru109 1.83, La77 2.52, La81 2.62", "H107": "O111 0.97", "Ru109": "O110 1.70, O112 1.72, O113 1.72, O86 1.83, O111 2.04", "O111": "H107 0.97, Ru109 2.04, La81 2.60, La75 2.89"}, "bader_charges_e": {"O86": -0.96, "H107": 0.58, "Ru109": 2.45, "O111": -1.12}, "gap_eV": {"r²SCAN+rVV10": 0.47, "HSE06-D3(BJ)": 1.1}, "dipole_e_Å": 0.14}], "vibrations_at_its_top": {"method": "r²SCAN+rVV10, harmonic, with imaginary wavenumbers written as negative", "moving_atoms": "H2O5Ru", "zero_point_energy_less_the_reactants_eV": -0.09, "wavenumbers_per_cm": [3040, 1903, 1164, 1066, 931, 919, 884, 879, 753, 610, 464, 376, 368, 352, 348, 286, 211, 128, 106, 70, 63, 50, 38, -1292]}, "positions_Å": {"the saddle": "La75 7.89 11.55 15.77; La77 5.94 7.82 15.76; La81 3.69 11.63 15.85; O86 5.04 9.89 17.12; H107 5.83 10.76 17.31; Ru109 5.42 9.86 19.10; O110 3.77 9.99 19.45; O111 6.40 11.26 18.26; O112 6.21 10.42 20.50; O113 5.96 8.24 18.95", "the settled product": "La75 7.68 11.47 15.72; La77 5.94 7.73 15.74; La81 3.74 11.68 15.90; O86 4.61 9.46 16.99; H107 6.10 12.12 18.25; Ru109 5.45 9.66 18.60; O110 4.05 9.91 19.53; O111 5.59 11.49 17.72; O112 6.67 10.37 19.59; O113 5.83 7.98 18.74"}, "notes_on_the_results": {"doubts": ["By the path's end, La75–O111 and O89–Ru109 formed, and Ru109–O111 parted too. The energies include that."]}}, {"sort": "addition of the face's O–H to its oxo ligand", "equation": "O–H* + RuO₄ → O–RuO₃(OH)* (path 2 of 2)", "reacting_bonds": {"where_the_path's_search_began": "at an OH bonded to three La, with the proton of a neighbour, an OH bonded to two La", "bonds_to_form": ["H104–O110", "Ru109–O93"], "bonds_to_break": ["O101–H104"], "pairs_that_the_search_drew_together": ["H96–O101"], "bonds_free_to_break_or_stay": ["O93–H96"]}, "outcome": "One saddle was found on the path. At the path's start a proton had already moved. Driven back in DFT, that crossed a saddle at about -0.64 eV in r²SCAN+rVV10, which isn't clearly above the rest of the path. The product has a lower form, which a learned potential found and DFT relaxed, and the way to it wasn't calculated. The reaction energy is that form's.", "values": [{"quantity": "barrier, from the bound molecule to the highest saddle", "eV": {"r²SCAN+rVV10": 0.8, "HSE06-D3(BJ)": 1.39, "optB88-vdW": 0.59, "rev-vdW-DF2": 0.48}, "agreement": "The slab's 4 methods with dispersion span 0.91 eV, or 114% of r²SCAN+rVV10's value."}, {"quantity": "energy of the highest saddle, from the reactants apart", "eV": {"r²SCAN+rVV10": -0.52, "HSE06-D3(BJ)": -0.2, "optB88-vdW": -0.44, "rev-vdW-DF2": -0.32}, "agreement": "The slab's 4 methods with dispersion agree on the sign, and span 0.32 eV, or 62% of r²SCAN+rVV10's value."}, {"quantity": "reaction energy with all the products on the surface, from the reactants apart", "eV": {"r²SCAN+rVV10": -0.72, "HSE06-D3(BJ)": -0.46, "optB88-vdW": -0.63, "rev-vdW-DF2": -0.51}, "agreement": "The slab's 4 methods with dispersion agree on the sign, and span 0.26 eV, or 36% of r²SCAN+rVV10's value."}], "notes": ["In HSE06-D3(BJ) the atoms' moments differ much from r²SCAN+rVV10's in the path's start."], "states": [{"state": "the saddle", "is": "a saddle", "energy_eV": -0.52, "lengths_Å": {"H104–O110": 1.15, "Ru109–O93": 1.88, "O101–H104": 1.26, "H96–O101": 0.99}, "angles_deg": {"O101–H104–O110": 173, "H96–O93–Ru109": 97}, "imaginary_wavenumber_per_cm": 474, "bonded_neighbours_Å": {"O93": "Ru109 1.88, La78 2.46, La74 2.53, La81 2.98", "H96": "O101 0.99, La80 2.53", "O101": "H96 0.99, La80 2.55, La78 2.65", "H104": "O110 1.15", "O110": "H104 1.15, Ru109 1.85"}, "bader_charges_e": {"O93": -1.03, "H96": 0.57, "O101": -1.27, "H104": 0.62, "Ru109": 2.42, "O110": -0.93, "sum over the atoms from the gas": -0.65}, "gap_eV": {"r²SCAN+rVV10": 0.46, "HSE06-D3(BJ)": 1.04}, "dipole_e_Å": -0.15, "other_bonds_since_the_reactants": "La80–H96 and La81–O112 formed"}, {"state": "the settled product", "bonded_neighbours_Å": {"O93": "Ru109 1.85, La78 2.54, La74 2.56", "H96": "O101 0.96", "O101": "H96 0.96, La80 2.48, La78 2.55", "H104": "O110 1.02", "O110": "H104 1.02, Ru109 1.90"}, "bader_charges_e": {"O93": -0.98, "H96": 0.54, "O101": -1.26, "H104": 0.64, "Ru109": 2.42, "O110": -0.98}, "gap_eV": {"r²SCAN+rVV10": 0.37, "HSE06-D3(BJ)": 1.0}, "dipole_e_Å": -0.11}]}], "rates": {"about": "Rates are by transition-state theory, from each named method's energies on r²SCAN+rVV10's structures, with a value for each temperature. The spread is the range of the methods' logarithms. rev-vdW-DF2 and optB88-vdW are close kin, so their agreement shows little. Gases are ideal, with their translation, rigid rotation, symmetry number and spin. Calculated vibrations are r²SCAN+rVV10's harmonic ones, of the whole molecule and of the surface's light atoms that it engages. A small imaginary one counts as real, and any under 50 cm⁻¹ is raised to that. Estimated vibrations come from a rule of ours, which turns a gas's rigid motions into soft vibrations and is fitted to calculated ones, so their prefactors are only typical ones. On 919 calculated states, most of them outside that fit, it misses the free energy's thermal part by 12% on average (about 13-fold in a rate at 280 °C), and by far more with bulky ligands, so it's shifted to match a like calculated state where there is one. Every site is taken to cover 0.2 nm², to match the calculated one, to ignore its neighbours and to trap each molecule that strikes it while it's empty. Desorption follows from that by detailed balance. “At once” marks a constant over kT/h, about 10¹³ s⁻¹, where this theory fails and no spread is given. A reaction's rate is how fast an unreacted site is converted for good, if that were its only reaction. A product can fall back until its by-product leaves, or until a further step uses it up, which is assumed to take a second. Only the time that a site spends unreacted is counted, so a rate can exceed that step's. The rate includes the wait for a molecule, so it can't exceed the collisions, and methods that all reach that limit may still differ on the barrier. Tunnelling, other conformers and a weakly bound molecule's free gliding are left out, so the spread isn't the whole error. These are single steps on an ideal face, and not rates of growth.", "celsius": [150, 250, 350, 450], "gas_pressure_Pa": 10, "log10_collisions_with_a_site_per_second": [4.3, 4.3, 4.2, 4.2], "the_whole_molecule": {"vibrations": "calculated", "entropy_of_adsorption_J_per_mol_K_at_250_C_and_1_bar": -145, "desorption": {"log10_prefactor_per_second_at_250_C": 15.6, "arrhenius_activation_energy_eV_at_250_C": {"r²SCAN+rVV10": 1.23, "rev-vdW-DF2": 0.71, "optB88-vdW": 0.94, "HSE06-D3(BJ)": 1.5}, "log10_rate_constant_per_second": {"r²SCAN+rVV10": [1.0, 3.8, 5.7, 7.0], "rev-vdW-DF2": [7.2, 8.8, 9.9, 10.6], "optB88-vdW": [4.4, 6.6, 8.0, 9.0], "HSE06-D3(BJ)": [-2.3, 1.1, 3.4, 5.1], "spread": [9.5, 7.7, 6.5, 5.5]}}, "log10_share_of_sites_taken_if_it_did_not_react": {"r²SCAN+rVV10": [0.0, -0.1, -1.5, -2.8], "rev-vdW-DF2": [-2.9, -4.5, -5.7, -6.4], "optB88-vdW": [-0.3, -2.3, -3.8, -4.8], "HSE06-D3(BJ)": [0.0, 0.0, -0.1, -0.9], "spread": [2.9, 4.5, 5.6, 5.5]}}, "reactions": [{"equation": "O–H* + RuO₄ → O–RuO₃(OH)* (path 1 of 2)", "note": "By r²SCAN+rVV10 at 250 °C its product mostly falls back, so its rate rests on the assumed further step, and would be higher if that is quicker.", "vibrations": "calculated", "over_its_transition_state_from_the_bound_molecule": {"log10_prefactor_per_second_at_250_C": 12.5, "arrhenius_activation_energy_eV_at_250_C": {"r²SCAN+rVV10": 1.62, "rev-vdW-DF2": 1.24, "optB88-vdW": 1.34, "HSE06-D3(BJ)": 2.19}, "log10_rate_constant_per_second": {"rev-vdW-DF2": [-2.2, 3.9], "optB88-vdW": [-3.5, -0.4, 1.7, 3.2], "HSE06-D3(BJ)": [-13.6, -8.6, -5.2, -2.7]}}, "log10_reverse_rate_constant_per_second": {"rev-vdW-DF2": [3.7, 5.4, 6.7], "optB88-vdW": [3.2, 5.0, 6.3], "HSE06-D3(BJ)": [3.0, 4.8, 6.1]}, "log10_rate_of_first_reaching_its_product_per_site_per_second": {"rev-vdW-DF2": [-5.1, -3.9], "optB88-vdW": [-3.8, -2.7, -1.7], "HSE06-D3(BJ)": [-13.6, -8.6, -5.3, -3.7]}, "log10_rate_per_site_per_second_if_it_were_the_only_reaction": {"r²SCAN+rVV10": [-7.0, -6.5, -7.4], "rev-vdW-DF2": [-6.3, -7.7, -8.6, -9.2], "optB88-vdW": [-4.5, -5.9, -7.1, -8.0], "HSE06-D3(BJ)": [-14.0, -11.5, -10.1, -9.8]}}, {"equation": "O–H* + RuO₄ → O–RuO₃(OH)* (path 2 of 2)", "note": "By r²SCAN+rVV10 at 150 °C its product mostly falls back, so its rate rests on the assumed further step, and would be higher if that is quicker.", "vibrations": "calculated and estimated", "over_its_transition_state_from_the_bound_molecule": {"log10_prefactor_per_second_at_250_C": 11.1, "log10_rate_constant_per_second": {"r²SCAN+rVV10": [2.6, 4.2, 5.3, 6.1], "rev-vdW-DF2": [6.4, 7.3, 7.9, 8.4], "optB88-vdW": [5.0, 6.2, 7.0, 7.5], "HSE06-D3(BJ)": [-4.5, -1.5, 0.5, 2.0], "spread": [10.9, 8.8, 7.4, 6.4]}}, "log10_rate_per_site_per_second_if_it_were_the_only_reaction": {"r²SCAN+rVV10": [-9.2, -8.0, -8.4, -9.0], "rev-vdW-DF2": [-8.5, -9.5, -10.1, -10.5], "optB88-vdW": [-7.2, -8.2, -9.1, -9.7], "HSE06-D3(BJ)": [-15.6, -13.0, -11.3, -10.9], "spread": [8.4, 5.0, 2.9, 1.9]}}]}, "notes_on_the_results": {"doubts": ["In r²SCAN+rVV10 both the bound molecule and the face have gained spin, so an electron has probably moved between them, and the binding includes that.", "The program warned of the electronic state or energy of the bound molecule (changed order)."]}, "run_times": ["placing of the adsorbate's starts, by geometry alone: 2 s on 4 vCPUs (AMD EPYC).", "relaxations with a learned potential, and not DFT, 2 runs (113 atoms): 2 to 26 s each on one shared H100.", "anneals by molecular dynamics, and relaxations with a learned potential, and not DFT, 3 runs (113 atoms): 35 to 83 s each on one shared H100.", "search for poses with the learned potential PET-MAD-S 1.6.0 and D3 (113 atoms): 1,394 s on 16 vCPUs (AMD EPYC).", "r²SCAN+rVV10 relaxation, with the learned potential PET-MAD choosing the steps, 15 runs (108 to 113 atoms): 67 to 526 s each on 16 vCPUs (AMD EPYC, Intel Xeon).", "r²SCAN+rVV10 single point, with a search for lower electronic states, 15 runs (108 to 113 atoms): 67 to 1,626 s each on 16 vCPUs (AMD EPYC, Intel Xeon).", "r²SCAN+rVV10 relaxation of a molecule in the DFT code, with the learned potential PET-MAD choosing the steps (5 atoms): 27 s on 8 vCPUs (AMD EPYC).", "r²SCAN+rVV10 single point of a molecule in the DFT code, with a search for lower electronic states (5 atoms): 35 s on 8 vCPUs (AMD EPYC).", "search for the step's paths with the learned potential PET-MAD and D3(BJ) (113 atoms): 4,924 s on 16 vCPUs (AMD EPYC).", "first guesses at the step's saddles with the learned potential PET-MAD and D3(BJ) (113 atoms): 635 s on 16 vCPUs (AMD EPYC).", "searches for saddles and their ends with a learned potential, and not DFT, 3 runs (113 atoms): 27 to 145 s each on one shared H100.", "turning groups about their bonds, with no energies: 2 s on 4 vCPUs (AMD EPYC).", "checks of the proposed structures with the learned potential PET-MAD and D3(BJ) (113 atoms): 437 s on 8 vCPUs (AMD EPYC).", "r²SCAN+rVV10 search for saddles and their ends in the DFT code, with the learned potential PET-MAD choosing the steps, 2 runs (113 atoms): 1,489 to 9,477 s each on 32 vCPUs (Intel Xeon).", "rev-vdW-DF2 single point, with a search for lower electronic states, 5 runs (108 to 113 atoms): 150 to 438 s each on 16 vCPUs (AMD EPYC, Intel Xeon).", "optB88-vdW single point, with a search for lower electronic states, 5 runs (108 to 113 atoms): 117 to 1,094 s each on 16 vCPUs (AMD EPYC, Intel Xeon).", "HSE06-D3(BJ) single point, with a search for lower electronic states, 5 runs (108 to 113 atoms): 337 to 838 s each on 16 vCPUs (AMD EPYC, Intel Xeon).", "rev-vdW-DF2 single point of a molecule in the DFT code, with a search for lower electronic states (5 atoms): 14 s on 8 vCPUs (AMD EPYC).", "optB88-vdW single point of a molecule in the DFT code, with a search for lower electronic states (5 atoms): 13 s on 8 vCPUs (AMD EPYC).", "HSE06-D3(BJ) single point of a molecule in the DFT code, with a search for lower electronic states (5 atoms): 16 s on 8 vCPUs (AMD EPYC).", "rev-vdW-DF2 single points on 3 structures in the DFT code, with a search for lower electronic states, 2 runs (113 atoms): 713 to 967 s each on 16 vCPUs (Intel Xeon).", "optB88-vdW single points on 3 structures in the DFT code, with a search for lower electronic states, 2 runs (113 atoms): 407 to 751 s each on 16 vCPUs (AMD EPYC, Intel Xeon).", "HSE06-D3(BJ) single points on 3 structures in the DFT code, with a search for lower electronic states, 2 runs (113 atoms): 1,748 to 3,669 s each on 16 vCPUs (AMD EPYC, Intel Xeon).", "r²SCAN+rVV10 force constants by finite differences in the DFT code, 10 runs (108 to 113 atoms): 129 to 2,296 s each on 16 vCPUs (AMD EPYC, Intel Xeon).", "r²SCAN+rVV10 force constants by finite differences in the DFT code (5 atoms): 96 s on 8 vCPUs (AMD EPYC).", "r²SCAN+rVV10 search for saddles and their ends in the DFT code, with the learned potential PET-MAD choosing the steps, 2 runs (113 atoms): 1,237 to 1,511 s each on 16 vCPUs (Intel Xeon)."]}